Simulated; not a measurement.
{"material": "Ca₅Sb₃ on SiGe(110)", "family": "metallic compounds on silicon and germanium", "design": {"semiconductor": "SiGe", "face": "(110)", "contact": "Ca5Sb3"}, "name": "Ca₅Sb₃ on SiGe(110)", "semiconductor": "SiGe", "semiconductor_face": "(110)", "contact": "Ca5Sb3", "contact_structure": "relaxed from COD 4002403", "contact_space_group": "P6_3/mcm", "spin": "none, so any magnetic order is left out", "terminating_element": null, "segregated_element": null, "method": "Periodic cells of alternating semiconductor and contact, each with two interfaces and its own orientation of the contact, which takes the strain. The learned potential PET-MAD chose each cell's endings and arrangement. Our DFT code then relaxed all but the semiconductor's middle in r²SCAN (PAW, 480 eV). A barrier joins r²SCAN's Fermi level to the bulk's HSE06 band edges through the electrostatic potential in that middle, with spin–orbit coupling in the valence edge. It and the interface energy are means of the cell's two interfaces. The interface energy is against the bulk semiconductor and the strained contact, whose strain energy is the learned potential's, at the chemical potentials given, which are in the middle of any range that is left free, and against the pure element for any added atoms. That with no reservoir has each cell at the potentials that favour it least, of those that the two crystals allow. A relaxation has settled once its forces are under 0.12 eV/Å and the next step promises under 0.03 eV, or once they are under 0.35 eV/Å and two steps have gained under 0.03 eV.", "check_against_measurements": {"summary": "This method failed its comparison with measurements on such contacts. Against published barriers of 12 compound contacts on Si and Ge, half of them sputtered nitrides and most with one reading, it was 0.30 eV off (root mean square). The difference between two contacts was 0.36 eV off, which is worse than the 0.26 eV of predicting none, and had the right sign in only 7 of 18 pairs that differ by 0.2 eV or more. Three of the nitrides, including the worst miss, had an amorphous layer at the interface, which the calculation lacks, but it fails without them too. SiGe and interface energies are unchecked. So these values are this method's, and aren't known to be a real contact's.", "properties": {}}, "notes": ["with one cell, the barrier is that of the arrangement found, and another search could give a different one", "every interface is clean and at 0 K; the search lets the outer 3 to 4 Å of each crystal mix, which for a reactive metal can take up most or all of the contact, as that may be only 11 Å thick", "the search is short and can miss the lowest arrangement, and the barriers have no image lowering or band bending", "the k-mesh is shifted to leave out the zone's centre, so states at a band's very edge aren't sampled; a negative barrier means that the Fermi level lies in the band, and its size is rough", "VASP supplied the band edges' small steps from the k-mesh to the true extrema, and the spin–orbit shift", "SiGe is an ordered crystal, which stands for the alloy with equal parts"], "electron_barrier_eV": 0.81, "hole_barrier_eV": 0.22, "hse06_band_gap_eV": 1.03, "interface_energy_J_per_m2": 0.49, "interface_energy_with_no_reservoir_J_per_m2": 0.95, "values_are": "means over the cells", "cells_without_a_result": 0, "barrier_standard_error_eV": 0.14, "barrier_standard_error_is": "from the 0.14 eV by which such a contact's cells usually scatter", "chemical_potentials_against_the_elements_eV": {"Si": 0.01, "Ge": 0.01, "Ca": -0.93, "Sb": -1.56}, "cells": [{"contact_face": "(10-10)", "contact_strains_percent": [6.0, -2.8], "area_angstrom2": 65.2, "formula": "Ca19Ge40Sb9Si39", "electron_barrier_eV": 0.81, "hole_barrier_eV": 0.22, "interface_energy_J_per_m2": 0.49, "k_mesh": [4, 4, 1], "largest_force_eV_per_angstrom": 0.08, "relaxation_settled": true, "thickest_mixed_layer_angstrom": 0.6, "contact_atoms": 28, "contact_atoms_over_3.6_angstrom_from_the_semiconductors": 17, "structure_from_the_learned_potential": {"lattice_angstrom": [[3.921, 5.545, 0.0], [-7.841, 5.545, 0.0], [1.913, 0.591, 40.08]], "species": ["Sb", "Sb", "Ca", "Ca", "Ca", "Ca", "Ca", "Ge", "Ge", "Ge", "Si", "Si", "Si", "Si", "Si", "Ge", "Ge", "Si", "Ge", "Si", "Ge", "Si", "Ge", "Ge", "Si", "Si", "Si", "Si", "Ge", "Ge", "Ge", "Si", "Si", "Si", "Ge", "Ge", "Ge", "Si", "Si", "Si", "Ge", "Ge", "Ge", "Si", "Si", "Si", "Ge", "Ge", "Ge", "Si", "Si", "Si", "Ge", "Ge", "Ge", "Si", "Si", "Si", "Ge", "Ge", "Ge", "Si", "Si", "Si", "Ge", "Ge", "Ge", "Ge", "Si", "Ge", "Ge", "Si", "Si", "Si", "Ge", "Ge", "Si", "Ge", "Si", "Ge", "Si", "Si", "Si", "Ge", "Ge", "Ca", "Sb", "Ge", "Ca", "Ca", "Ca", "Ca", "Sb", "Ca", "Sb", "Ca", "Ca", "Ca", "Ca", "Sb", "Sb", "Sb", "Sb", "Ca", "Ca", "Ca", "Ca"], "cartesian_positions_angstrom": [[-1.886, 6.12, -15.654], [-1.942, 1.932, -15.619], [-4.455, 3.922, -15.253], [0.649, 4.173, -15.191], [-3.762, 7.0, -13.332], [-0.17, 1.194, -13.172], [-0.012, 6.861, -13.058], [-3.897, 4.326, -11.966], [0.053, 4.204, -11.928], [-3.968, 9.748, -11.865], [-5.889, 8.278, -11.841], [-1.939, 8.471, -11.718], [-1.954, 2.876, -11.675], [-3.904, 5.562, -9.886], [0.029, 5.52, -9.868], [-5.894, 6.919, -9.841], [-1.923, 6.951, -9.83], [-3.945, 11.065, -9.833], [-1.957, 1.421, -9.761], [-5.882, 8.298, -7.867], [-3.912, 4.18, -7.886], [-1.943, 8.314, -7.854], [0.008, 4.156, -7.87], [-3.919, 9.687, -7.859], [-1.961, 2.782, -7.807], [-3.919, 5.546, -5.9], [-7.839, 5.535, -5.892], [0.003, 5.54, -5.895], [-1.953, 6.934, -5.884], [-5.881, 6.931, -5.887], [1.964, 6.926, -5.866], [-1.96, 8.317, -3.921], [-5.881, 8.317, -3.921], [-1.96, 2.772, -3.921], [-3.921, 4.158, -3.921], [-3.921, 9.703, -3.921], [0.0, 4.158, -3.921], [-3.921, 5.545, -1.96], [0.0, 0.0, -1.96], [0.0, 5.545, -1.96], [-1.96, 6.931, -1.96], [-5.881, 6.931, -1.96], [1.96, 6.931, -1.96], [-1.96, 8.317, 0.0], [-5.881, 8.317, 0.0], [-1.96, 2.772, 0.0], [-3.921, 4.158, 0.0], [-3.921, 9.703, 0.0], [0.0, 4.158, 0.0], [-3.921, 5.545, 1.96], [-7.841, 5.545, 1.96], [0.0, 5.545, 1.96], [-1.96, 6.931, 1.96], [-5.881, 6.931, 1.96], [1.96, 6.931, 1.96], [-1.96, 8.317, 3.921], [1.96, 2.772, 3.921], [-1.96, 2.772, 3.921], [-3.921, 4.158, 3.921], [-3.921, 9.703, 3.921], [0.0, 4.158, 3.921], [-3.916, 5.543, 5.894], [-7.856, 5.525, 5.91], [-0.003, 5.553, 5.865], [-1.961, 6.943, 5.886], [-5.889, 6.916, 5.891], [1.961, 6.932, 5.879], [0.003, 4.157, 7.808], [-1.958, 8.356, 7.838], [-3.959, 9.68, 7.892], [-3.902, 4.183, 7.88], [-1.947, 2.766, 7.845], [-5.916, 8.268, 7.88], [0.004, 5.56, 9.742], [-1.933, 6.945, 9.758], [1.969, 6.917, 9.804], [-3.92, 5.598, 9.844], [-5.944, 6.88, 9.859], [-3.949, 10.968, 9.942], [-0.066, 4.276, 11.723], [-1.782, 8.346, 11.708], [-2.002, 2.825, 11.723], [1.732, 2.701, 11.843], [-3.883, 4.413, 11.9], [-3.958, 9.54, 11.945], [1.993, 5.783, 13.416], [-0.955, 7.103, 13.869], [0.815, 1.906, 13.956], [-4.051, 7.392, 14.101], [-5.95, 4.637, 14.282], [-1.833, 4.001, 14.3], [-6.536, 7.248, 16.722], [-3.858, 5.261, 16.842], [-1.327, 7.598, 16.796], [-3.926, 9.469, 16.889], [-2.072, 4.0, 18.972], [2.119, 5.212, 18.978], [-3.917, 7.386, 19.388], [-5.874, 4.624, 19.373], [-0.393, 6.981, 19.696], [0.45, 2.224, 19.691], [-4.354, 9.77, 21.8], [-3.466, 5.002, 21.762], [-1.944, 1.835, 22.019], [0.03, 4.602, 22.005], [-5.974, 6.752, 22.474], [-1.846, 8.007, 22.427]]}, "structure_relaxed_in_r2scan": {"lattice_angstrom": [[3.921, 5.545, 0.0], [-7.841, 5.545, 0.0], [1.926, 0.61, 39.987]], "species": ["Sb", "Sb", "Ca", "Ca", "Ca", "Ca", "Ca", "Ge", "Ge", "Ge", "Si", "Si", "Si", "Si", "Si", "Ge", "Ge", "Si", "Ge", "Si", "Ge", "Si", "Ge", "Ge", "Si", "Si", "Si", "Si", "Ge", "Ge", "Ge", "Si", "Si", "Si", "Ge", "Ge", "Ge", "Si", "Si", "Si", "Ge", "Ge", "Ge", "Si", "Si", "Si", "Ge", "Ge", "Ge", "Si", "Si", "Si", "Ge", "Ge", "Ge", "Si", "Si", "Si", "Ge", "Ge", "Ge", "Si", "Si", "Si", "Ge", "Ge", "Ge", "Ge", "Si", "Ge", "Ge", "Si", "Si", "Si", "Ge", "Ge", "Si", "Ge", "Si", "Ge", "Si", "Si", "Si", "Ge", "Ge", "Ca", "Sb", "Ge", "Ca", "Ca", "Ca", "Ca", "Sb", "Ca", "Sb", "Ca", "Ca", "Ca", "Ca", "Sb", "Sb", "Sb", "Sb", "Ca", "Ca", "Ca", "Ca"], "cartesian_positions_angstrom": [[-1.89, 6.093, -15.573], [-1.95, 1.884, -15.543], [-4.478, 3.859, -15.106], [0.663, 4.155, -15.072], [-3.751, 6.963, -13.241], [-0.165, 1.234, -13.061], [0.004, 6.836, -12.949], [-3.914, 4.319, -11.929], [0.036, 4.193, -11.901], [-3.95, 9.742, -11.899], [-5.883, 8.33, -11.822], [-1.938, 8.483, -11.718], [-1.972, 2.903, -11.664], [-3.901, 5.566, -9.853], [0.026, 5.54, -9.842], [-5.891, 6.909, -9.841], [-1.932, 6.958, -9.82], [-3.943, 11.069, -9.84], [-1.955, 1.429, -9.754], [-5.892, 8.306, -7.873], [-3.909, 4.175, -7.873], [-1.942, 8.323, -7.847], [0.002, 4.163, -7.862], [-3.923, 9.686, -7.87], [-1.959, 2.782, -7.799], [-3.919, 5.549, -5.895], [-7.841, 5.534, -5.896], [0.004, 5.546, -5.889], [-1.954, 6.938, -5.884], [-5.883, 6.934, -5.895], [1.966, 6.929, -5.863], [-1.96, 8.317, -3.921], [-5.881, 8.317, -3.921], [-1.96, 2.772, -3.921], [-3.921, 4.158, -3.921], [-3.921, 9.703, -3.921], [0.0, 4.158, -3.921], [-3.921, 5.545, -1.96], [0.0, 0.0, -1.96], [0.0, 5.545, -1.96], [-1.96, 6.931, -1.96], [-5.881, 6.931, -1.96], [1.96, 6.931, -1.96], [-1.96, 8.317, 0.0], [-5.881, 8.317, 0.0], [-1.96, 2.772, 0.0], [-3.921, 4.158, 0.0], [-3.921, 9.703, 0.0], [0.0, 4.158, 0.0], [-3.921, 5.545, 1.96], [-7.841, 5.545, 1.96], [0.0, 5.545, 1.96], [-1.96, 6.931, 1.96], [-5.881, 6.931, 1.96], [1.96, 6.931, 1.96], [-1.96, 8.317, 3.921], [1.96, 2.772, 3.921], [-1.96, 2.772, 3.921], [-3.921, 4.158, 3.921], [-3.921, 9.703, 3.921], [0.0, 4.158, 3.921], [-3.913, 5.543, 5.892], [-7.856, 5.533, 5.902], [-0.001, 5.554, 5.865], [-1.959, 6.946, 5.885], [-5.886, 6.919, 5.889], [1.961, 6.936, 5.879], [0.005, 4.164, 7.81], [-1.956, 8.366, 7.828], [-3.958, 9.682, 7.874], [-3.897, 4.184, 7.877], [-1.94, 2.774, 7.842], [-5.917, 8.28, 7.868], [-0.002, 5.58, 9.735], [-1.936, 6.958, 9.744], [1.973, 6.923, 9.802], [-3.908, 5.597, 9.834], [-5.93, 6.876, 9.835], [-3.939, 10.975, 9.91], [-0.078, 4.247, 11.683], [-1.766, 8.352, 11.694], [-2.013, 2.824, 11.737], [1.738, 2.702, 11.815], [-3.884, 4.441, 11.914], [-3.94, 9.543, 11.934], [1.996, 5.739, 13.36], [-0.922, 7.086, 13.862], [0.797, 1.915, 13.932], [-4.029, 7.35, 13.998], [-5.969, 4.626, 14.251], [-1.862, 4.016, 14.299], [-6.521, 7.244, 16.701], [-3.863, 5.251, 16.841], [-1.345, 7.57, 16.776], [-3.919, 9.446, 16.873], [-2.078, 4.0, 18.977], [2.117, 5.204, 18.949], [-3.919, 7.38, 19.373], [-5.873, 4.614, 19.348], [-0.403, 6.98, 19.682], [0.456, 2.211, 19.672], [-4.363, 9.766, 21.782], [-3.454, 4.99, 21.77], [-1.94, 1.824, 22.027], [0.033, 4.589, 22.021], [-5.982, 6.753, 22.446], [-1.819, 7.99, 22.402]]}}], "notes_on_the_results": {"notes": ["the search could add or remove atoms at the chemical potentials given, as if from a reservoir, and the interface energy includes what that gained; had the two crystals been their only source, with pure elements left over, the same cells would give 0.95 J/m², or less if those elements reacted in turn"]}, "run_times": ["structure search with the learned potential PET-MAD (107 atoms): 693 s on 16 vCPUs (AMD EPYC).", "r²SCAN relaxation in our DFT code (107 atoms): 206 s on 16 vCPUs (Intel Xeon).", "r²SCAN single point in our DFT code (107 atoms): 776 s on 16 vCPUs (Intel Xeon)."]}